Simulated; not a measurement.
{"formula": "Ca2Cu2Ga3", "space_group": "C2/m", "property": "electric field gradients and quadrupole couplings", "method": {"name": "r²SCAN", "program": "dft", "known_error": "In our tests on 74 crystals, 83 quadrupole couplings of various elements lay typically 10% from the measured ones, and within 25% four times in five, though small ones can be far off."}, "notes": ["The gradients are for atoms at rest. Vzz is the tensor's principal value of largest size. A coupling is the size of eQVzz/h, for the isotope's tabulated quadrupole moment Q (Stone, IAEA, INDC(NDS)-0833, 2021). A site's number counts its element's sites in the structure's order."], "caution": "Some of these results are doubtful; see the notes after them.", "structure": {"cell": {"a": 10.617, "b": 4.094, "c": 7.146, "beta": 120.89}, "sites": [["Ca", "4i", 0.3615, 0, 0.2336], ["Cu", "4i", 0.3742, 0, 0.8], ["Ga", "2a", 0, 0, 0], ["Ga", "4i", 0.1433, 0, 0.4407]], "relaxed_in": "r²SCAN", "starting_structure": "a calculated one from the Alexandria database"}, "values": {"sites": {"Ca": {"Vzz_1e21_V_per_m2": -2.18, "asymmetry": 0.88, "isotope": "43Ca", "quadrupole_coupling_size_MHz": 2.15, "highest_NQR_line_MHz": 0.422}, "Cu": {"Vzz_1e21_V_per_m2": 2.14, "asymmetry": 0.26, "Vzz_axis": "at 84° to its shortest bond (to Ga)", "isotope": "63Cu", "quadrupole_coupling_size_MHz": 11.4, "highest_NQR_line_MHz": 5.76}, "Ga1": {"Vzz_1e21_V_per_m2": -6.02, "asymmetry": 0.71, "isotope": "69Ga", "quadrupole_coupling_size_MHz": 24.9, "highest_NQR_line_MHz": 13.5}, "Ga2": {"Vzz_1e21_V_per_m2": 4.97, "asymmetry": 0.24, "isotope": "69Ga", "quadrupole_coupling_size_MHz": 20.6, "highest_NQR_line_MHz": 10.4}}}, "ground_state": {"method": "r²SCAN", "program": "dft", "energy_above_hull_meV_per_atom": 61, "magnetic_order": "none"}, "notes_on_the_results": {"notes": ["By Löwdin's projections, Cu's d orbitals hold 9.70 electrons, and dxy + dx²−y² − (dxz + dyz)/2 − dz² is −0.06, with z along the axis of Vzz. These counts move charge from anions to cations, so they compare only between sites with like neighbours, and to about 0.03 electron. A positive imbalance makes Vzz more positive, but uneven p orbitals, which aren't counted, often outweigh it.", "At Ca, Ga1 and Ga2, a coarser mesh of k-points may change the gradient by up to a quarter, or by 0.04 × 10²¹ V/m² where it is small.", "Where the asymmetry is near 1, Vzz's sign and axis say little."]}, "run_times": {"this_property": ["r²SCAN single point with electric field gradients, 2 runs (7 atoms): 18 s (1,536 k-points) and 35 s (3,267 k-points) on 16 vCPUs (AMD EPYC).", "r²SCAN single point (7 atoms, 672 k-points): 14 s on 16 vCPUs (AMD EPYC).", "Together these used 18 vCPU-minutes."]}}